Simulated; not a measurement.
{"formula": "Mo5SiB2", "space_group": "I4/mcm", "property": "surface energy and work function", "of": {"face": "(1 0 1)", "termination": "half a plane of Si, with Mo at 0.29 Å beneath it as cut"}, "method": {"name": "r²SCAN on a slab", "program": "dft", "known_error": "In our r²SCAN tests, work functions were 0.2 eV too low on average and up to 0.7 (37 faces of 16 crystals), and five elements' mean surface energies within 21% of measurement; compounds' are untested."}, "notes": ["The surface stress is rough: in our test on one face of a metal, it went from 0.8 to 1.9 N/m with the mesh and the thickness.", "The cut leaves half of one plane on each side, and a face that ends in a whole plane can have very different values.", "The slab is bare and stoichiometric. A learned potential (PET-OMat) chose its cut and starting positions, from which r²SCAN relaxed it. A reconstruction may have been missed, and no other thickness was tried."], "values": {"surface_energy_J_per_m2": 3.2, "work_function_eV": 4.32, "tensile_surface_stress_averaged_over_directions_N_per_m": 2.6, "outer_atoms_move_out_from_slab_middle_A": {"Si": 0.02}}, "structure": {"cell": {"a": 6.021, "c": 11.098}, "sites": [["Mo", "4c", 0, 0, 0], ["Mo", "16l", 0.1653, 0.6653, 0.1389], ["Si", "4a", 0, 0, 0.25], ["B", "8h", 0.3804, 0.8804, 0]], "relaxed_in": "r²SCAN", "starting_structure": "a measured one from the Crystallography Open Database", "slab": {"atoms": 64, "thickness_A": 10.6, "surface_cell": {"a": 6.02, "b": 12.63, "gamma": 90.0}}}, "ground_state": {"method": "r²SCAN", "program": "dft", "energy_above_hull_meV_per_atom": 3, "magnetic_order": "none"}, "notes_on_the_results": {"notes": ["The cut breaks 36.8 Mo–Mo (2.73 to 3.18 Å), 21.0 Mo–B (2.32 to 2.40 Å) and 13.2 Mo–Si (2.56 to 2.77 Å) bonds per nm², for the two new faces together.", "Another cut of this face gives 3.12 J/m², as the mean of its two sides.", "Another cut of this face gives 3.17 J/m², as the mean of its two sides."]}, "run_times": {"this_property": ["The learned potential PET-OMat, first guess at the structure, which DFT may not use (16 atoms): 9 s on 4 vCPUs (AMD EPYC).", "The learned potential PET-OMat, screening and relaxations of candidate slabs, 3 runs (at most 112 atoms): from 71 s (1 face) to 2.9 min (13 faces) on 16 vCPUs (AMD EPYC), summing to 5.5 min.", "r²SCAN relaxation in a fixed cell (32 atoms, 36 k-points, cell with vacuum, 5 steps): 72 s on 4 vCPUs (Intel Xeon 6975P-C).", "r²SCAN relaxation in a fixed cell, 6 runs (cell with vacuum): from 26 s (64 atoms, 25 k-points, 6 steps) to 3.6 min (96 atoms, 18 k-points, 7 steps) on 16 vCPUs (AMD EPYC), summing to 9.1 min.", "r²SCAN single point, 2 runs: 38 s (32 atoms, 81 k-points, cell with vacuum) and 53 s (16 atoms, 972 k-points) on 4 vCPUs (Intel Xeon 6975P-C).", "r²SCAN single point, 10 runs: from 19 s (16 atoms, 1,024 k-points) to 3.7 min (96 atoms, 32 k-points, cell with vacuum) on 16 vCPUs, summing to 14 min.", "r²SCAN single point (32 atoms, 588 k-points): 5 s on one H100 GPU.", "Together these used 7.9 vCPU-hours and 5 s of an H100.", "These runs were for 7 cuts of its faces together."]}}